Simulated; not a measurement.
{"material": "amorphous SiO₂/largely crystalline HfO₂ with an oxide layer of 50% Lu and 50% Pm", "family": "dipole layers between amorphous silica and largely crystalline hafnia", "design": {"dopant": "Lu", "codopant": "Pm", "share": 50}, "added_cations_1e14_per_cm2": {"Lu": 3.63, "Pm": 3.63}, "method": "Learned potentials made this structure. NEP89 quenched the two films, and PET-MAD relaxed them, and then, with every mass set to 25 u, melted the middle of the stack at 5000 K, held it at 3200 K for 4.5 ps, cooled it to 1400 K in 9 ps and then to 100 K, and relaxed it. r²SCAN in our DFT code at 500 eV (PAW, Γ point, dipole correction) then relaxed it for up to 12 steps, towards 0.12 eV/Å. Atoms tagged 0 stayed where the potentials put them, and those tagged 2 moved as one body. The undoped stacks' and crystalline oxides' values were calculated beforehand in our DFT code, with the same PAW files. A threshold shift is the vacuum step of a blank, which is the same stack with a layer of HfO₂, less this stack's. The learned potential is poor for open 4f shells, so it melted La in place of Pm, and only the DFT relaxation tells the two apart. There Pm is trivalent, with its 4f electrons held in the core, so their levels are left out of the gap.", "check_against_measurements": "This method missed its check: for six elements, differences between mean shifts were 0.32 V off, where 0.25 was allowed and predicting no change gives 0.44. That supports a large change's direction, and not its size. The other quantities are unchecked. No measured shift was compared for Lu. No measured shift was compared for Pm.", "limits": "There is no silicon channel, gate metal or fixed charge, and the layer was put at the interface by hand. The potentials have no explicit long-range electrostatics. PET-MAD's energies favour large dipoles more than r²SCAN's do, so it probably exaggerates differences between layers. The slab's free faces can set its gap. The melt's height is fixed by an assumed volume for each oxide, which the added thickness mostly repeats.", "note": "This is one small glass. Its step scatters from glass to glass by 0.6 to 1.2 V, depending on the layer, so only the mean of many is a prediction. A state's shares are as our DFT code divides it among the atoms, and another division would give other shares.", "caution": "Some of these results are doubtful; see the notes after them.", "zero_of_the_shifts": "The blank only adds HfO₂ to HfO₂, which should shift nothing, yet its vacuum step lies 0.26 ± 0.05 V from that of the stack with no layer, for an unknown cause. So the zero of these shifts is unsure by about that much, and those from the blank were mostly more negative than the measured ones.", "threshold_shift_of_all_cells_V": {"mean": -0.48, "standard_error": 0.073, "cells": 127, "mean_from_the_stack_with_no_layer": -0.215}, "r2SCAN": {"vacuum_step_hafnia_less_silica_eV": -2.607, "slab_gap_eV": 3.154, "highest_filled_state_shares": {"Si": 0.01, "O": 0.91, "Hf": 0.0, "Lu": 0.05, "Pm": 0.02}, "lowest_empty_state_shares": {"Si": 0.0, "O": 0.39, "Hf": 0.61, "Lu": 0.0, "Pm": 0.0}, "threshold_shift_V": 0.586, "largest_force_left_eV_per_angstrom": 0.485, "dopants": {"Lu": {"effective_coordination_number": 5.33, "oxygen_bond_angstrom": 2.222, "share_of_its_oxygens_on_Si": 0.3, "share_of_its_oxygens_on_Hf": 0.65}, "Pm": {"effective_coordination_number": 4.98, "oxygen_bond_angstrom": 2.338, "share_of_its_oxygens_on_Si": 0.56, "share_of_its_oxygens_on_Hf": 0.5}}, "Si_O_Si_bridges": 42, "oxygens_on_one_Si": 13, "O_O_bonds": 0}, "structure_from_the_learned_potentials": {"cell_angstrom": [10.5, 10.5, 29.0], "elements": "Si O O Si O O Si O O O O O O O O O O O Si Si O Si O O O O Si Si O O Si O O Si Si O Si O Si Si O O O O Si Si O O O O O O O Si Si O O O Si Si Si O O Si O O O Si O O O Si O Hf Hf O Hf O O O Hf O O Hf O O O O O O Hf Hf Hf O O O O Hf O Hf Hf O O Hf Hf O O Hf O Hf Hf O Hf O Hf O Hf O O O O O Hf O O Hf O O O Hf O O O O O O O O O O O Hf O Hf Lu Pm O O O Pm O O O O O O Pm Lu Pm O Lu O Lu O", "tags": "11011001011100100110111101100100010001010000011110010010001101101000101011122212211221222112121122221112122112222112111122112212112121122122111211111111111111111111", "positions_angstrom": [[2.028, 10.03, 13.456], [3.348, 6.494, 9.866], [6.627, 9.704, 5.342], [9.411, 3.832, 11.753], [3.957, 4.909, 12.002], [6.718, 4.893, 7.536], [4.509, 2.993, 8.249], [5.909, 2.862, 9.049], [7.6, 8.615, 7.634], [2.756, 0.168, 12.112], [3.249, 9.162, 14.113], [9.912, 7.052, 13.082], [5.556, 5.339, 5.199], [1.045, 4.351, 5.86], [6.394, 9.353, 10.011], [8.348, 3.036, 8.199], [1.243, 9.675, 5.473], [7.053, 4.851, 10.084], [0.589, 7.594, 12.127], [0.204, 8.68, 6.25], [1.025, 10.286, 9.99], [0.473, 8.207, 16.156], [3.693, 10.145, 9.929], [0.272, 7.915, 10.54], [4.457, 6.346, 7.318], [1.322, 6.992, 15.479], [2.762, 5.594, 11.154], [7.862, 9.688, 6.419], [9.864, 2.401, 6.162], [1.672, 4.572, 10.478], [4.021, 10.445, 8.359], [7.293, 3.114, 5.751], [2.915, 6.08, 5.226], [1.097, 3.186, 9.86], [3.371, 5.82, 8.381], [4.822, 3.277, 6.67], [7.117, 3.914, 8.78], [0.694, 8.177, 17.824], [1.555, 5.878, 6.115], [7.875, 6.101, 10.764], [3.652, 4.265, 8.799], [3.831, 10.454, 5.238], [1.917, 5.953, 7.696], [3.85, 1.557, 8.448], [6.113, 4.17, 6.197], [2.353, 0.446, 10.565], [8.066, 7.258, 9.697], [3.88, 7.869, 16.4], [7.555, 10.02, 12.888], [1.891, 1.73, 6.091], [5.171, 9.845, 7.377], [2.147, 2.027, 10.361], [8.015, 0.734, 6.908], [0.844, 2.901, 6.596], [4.359, 9.048, 15.337], [9.223, 9.119, 5.741], [2.683, 10.059, 7.523], [0.941, 3.118, 8.209], [0.027, 9.13, 9.468], [7.667, 8.778, 9.262], [2.395, 0.167, 6.036], [0.917, 9.046, 12.864], [8.238, 3.954, 16.57], [8.362, 2.306, 6.728], [9.009, 9.655, 9.603], [4.749, 7.971, 5.32], [0.517, 7.113, 5.858], [4.431, 6.442, 5.704], [4.253, 0.058, 16.048], [0.293, 8.938, 7.856], [10.148, 2.952, 10.562], [5.069, 9.499, 5.778], [2.862, 9.45, 18.66], [6.429, 1.982, 19.739], [4.182, 0.364, 18.072], [3.755, 9.029, 21.982], [4.873, 7.281, 22.27], [6.238, 0.278, 23.743], [10.354, 7.328, 20.088], [3.754, 5.535, 21.982], [4.87, 0.28, 22.268], [1.917, 6.628, 12.126], [2.691, 1.716, 18.212], [7.536, 9.024, 23.371], [3.755, 2.032, 21.98], [2.414, 3.72, 19.611], [9.006, 5.527, 21.982], [6.282, 2.024, 21.784], [8.68, 0.274, 23.793], [10.351, 2.16, 17.883], [3.893, 3.685, 18.226], [2.288, 9.028, 23.375], [3.917, 7.634, 18.522], [3.431, 3.782, 23.794], [0.012, 5.372, 17.902], [5.083, 3.783, 20.109], [8.68, 3.772, 23.792], [4.87, 3.783, 22.268], [8.685, 7.276, 23.799], [7.533, 2.023, 23.369], [6.63, 9.282, 19.708], [0.956, 3.271, 15.541], [7.644, 3.522, 19.582], [2.285, 2.03, 23.37], [9.366, 7.171, 18.214], [0.989, 3.78, 23.744], [9.007, 9.024, 21.982], [1.204, 8.906, 19.7], [9.404, 7.592, 16.165], [10.124, 7.276, 22.274], [10.12, 3.775, 22.269], [1.036, 9.019, 21.791], [7.536, 5.525, 23.371], [6.117, 3.215, 14.49], [9.213, 3.87, 18.288], [3.437, 7.282, 23.801], [1.086, 2.114, 19.52], [8.13, 5.748, 18.787], [7.632, 0.477, 19.631], [5.012, 0.354, 20.105], [6.284, 9.022, 21.787], [6.243, 7.276, 23.744], [6.428, 4.625, 15.849], [10.363, 3.71, 20.102], [6.239, 3.779, 23.742], [2.285, 5.531, 23.374], [2.556, 7.37, 19.995], [1.032, 2.024, 21.786], [9.063, 1.509, 14.907], [0.25, 1.46, 15.746], [6.283, 5.526, 21.786], [8.081, 8.468, 18.789], [1.033, 5.524, 21.788], [3.116, 5.765, 17.986], [5.336, 2.091, 18.022], [3.431, 0.282, 23.793], [9.005, 2.023, 21.978], [3.801, 3.764, 16.236], [0.994, 7.275, 23.75], [0.99, 0.28, 23.744], [0.41, 0.242, 20.047], [6.426, 5.318, 19.642], [5.629, 5.031, 17.813], [10.121, 0.274, 22.269], [1.4, 5.555, 19.609], [10.025, 5.035, 14.892], [0.492, 9.748, 15.771], [4.965, 5.651, 14.698], [5.736, 8.726, 14.604], [8.012, 8.073, 14.024], [5.384, 9.138, 18.16], [1.726, 0.886, 14.29], [7.936, 3.242, 12.194], [5.398, 7.178, 19.946], [10.341, 3.929, 13.04], [6.981, 6.61, 12.032], [3.874, 2.108, 14.529], [5.903, 4.938, 12.877], [5.439, 9.624, 12.07], [7.585, 5.687, 14.641], [7.456, 1.613, 13.505], [5.303, 1.135, 13.126], [3.165, 5.872, 15.777], [9.25, 5.35, 11.131]]}, "structure_after_r2SCAN": {"cell_angstrom": [10.5, 10.5, 29.0], "elements": "Si O O Si O O Si O O O O O O O O O O O Si Si O Si O O O O Si Si O O Si O O Si Si O Si O Si Si O O O O Si Si O O O O O O O Si Si O O O Si Si Si O O Si O O O Si O O O Si O Hf Hf O Hf O O O Hf O O Hf O O O O O O Hf Hf Hf O O O O Hf O Hf Hf O O Hf Hf O O Hf O Hf Hf O Hf O Hf O Hf O O O O O Hf O O Hf O O O Hf O O O O O O O O O O O Hf O Hf Lu Pm O O O Pm O O O O O O Pm Lu Pm O Lu O Lu O", "tags": "11011001011100100110111101100100010001010000011110010010001101101000101011122212211221222112121122221112122112222112111122112212112121122122111211111111111111111111", "positions_angstrom": [[1.986, 9.831, 13.572], [3.368, 6.484, 9.861], [6.627, 9.704, 5.342], [9.44, 3.704, 11.595], [4.05, 4.816, 11.876], [6.718, 4.893, 7.536], [4.509, 2.993, 8.249], [5.906, 2.87, 9.06], [7.6, 8.615, 7.634], [2.747, 0.129, 12.188], [3.382, 8.948, 13.856], [9.997, 6.931, 12.928], [5.556, 5.339, 5.199], [1.045, 4.351, 5.86], [6.402, 9.206, 9.955], [8.348, 3.036, 8.199], [1.243, 9.675, 5.473], [7.007, 4.86, 10.086], [0.678, 7.509, 11.991], [0.204, 8.68, 6.25], [1.067, 10.246, 10.003], [0.754, 7.909, 15.72], [3.73, 10.118, 9.941], [0.347, 7.798, 10.412], [4.457, 6.346, 7.318], [1.504, 6.602, 15.141], [2.811, 5.508, 11.096], [7.862, 9.688, 6.419], [9.864, 2.401, 6.162], [1.69, 4.496, 10.473], [4.021, 10.445, 8.359], [7.293, 3.114, 5.751], [2.915, 6.08, 5.226], [1.152, 3.1, 9.837], [3.371, 5.82, 8.381], [4.822, 3.277, 6.67], [7.117, 3.914, 8.78], [0.961, 8.052, 17.381], [1.555, 5.878, 6.115], [7.967, 6.059, 10.678], [3.652, 4.265, 8.799], [3.831, 10.454, 5.238], [1.917, 5.953, 7.696], [3.85, 1.557, 8.448], [6.113, 4.17, 6.197], [2.388, 0.384, 10.636], [8.178, 7.196, 9.61], [4.036, 7.55, 16.074], [7.65, 9.735, 12.686], [1.891, 1.73, 6.091], [5.171, 9.845, 7.377], [2.207, 1.973, 10.386], [8.015, 0.734, 6.908], [0.844, 2.901, 6.596], [4.502, 8.726, 15.021], [9.223, 9.119, 5.741], [2.683, 10.059, 7.523], [0.941, 3.118, 8.209], [0.074, 9.099, 9.462], [7.728, 8.722, 9.245], [2.395, 0.167, 6.036], [0.996, 8.97, 12.637], [8.56, 3.681, 16.219], [8.362, 2.306, 6.728], [9.047, 9.609, 9.643], [4.749, 7.971, 5.32], [0.517, 7.113, 5.858], [4.431, 6.442, 5.704], [4.538, -0.248, 15.715], [0.293, 8.938, 7.856], [10.183, 2.801, 10.457], [5.069, 9.499, 5.778], [3.202, 9.148, 18.318], [6.774, 1.706, 19.348], [4.506, 0.059, 17.726], [4.135, 8.728, 21.604], [5.253, 6.98, 21.893], [6.618, -0.023, 23.366], [10.703, 7.045, 19.698], [4.134, 5.234, 21.605], [5.25, -0.021, 21.891], [1.991, 6.529, 12.084], [2.998, 1.372, 17.936], [7.916, 8.723, 22.994], [4.135, 1.731, 21.603], [2.738, 3.404, 19.289], [9.386, 5.226, 21.605], [6.662, 1.723, 21.407], [9.06, -0.027, 23.416], [10.638, 1.886, 17.573], [4.176, 3.348, 17.871], [2.668, 8.727, 22.998], [4.228, 7.312, 18.161], [3.811, 3.481, 23.417], [0.324, 5.166, 17.574], [5.429, 3.475, 19.76], [9.06, 3.472, 23.415], [5.25, 3.482, 21.891], [9.065, 6.975, 23.422], [7.913, 1.722, 22.992], [6.935, 9.0, 19.331], [0.957, 3.365, 15.364], [7.984, 3.258, 19.193], [2.665, 1.729, 22.993], [9.69, 6.928, 17.857], [1.369, 3.48, 23.367], [9.387, 8.723, 21.604], [1.529, 8.63, 19.304], [9.646, 7.43, 15.81], [10.504, 6.975, 21.896], [10.5, 3.474, 21.892], [1.416, 8.718, 21.414], [7.915, 5.224, 22.994], [6.355, 2.882, 14.267], [9.547, 3.652, 17.908], [3.817, 6.982, 23.424], [1.398, 1.819, 19.184], [8.396, 5.508, 18.326], [7.943, 0.19, 19.195], [5.356, 0.067, 19.74], [6.664, 8.721, 21.41], [6.623, 6.975, 23.367], [6.719, 4.331, 15.542], [10.694, 3.436, 19.744], [6.619, 3.478, 23.365], [2.665, 5.23, 22.997], [2.867, 7.079, 19.617], [1.412, 1.723, 21.409], [9.267, 1.225, 14.599], [0.419, 1.556, 15.472], [6.663, 5.225, 21.409], [8.435, 8.182, 18.538], [1.413, 5.223, 21.411], [3.416, 5.432, 17.652], [5.651, 1.793, 17.654], [3.811, -0.019, 23.416], [9.384, 1.722, 21.601], [3.879, 3.342, 15.92], [1.374, 6.974, 23.372], [1.369, -0.021, 23.367], [0.718, -0.054, 19.712], [6.746, 5.021, 19.255], [5.893, 4.697, 17.466], [10.501, -0.026, 21.892], [1.739, 5.253, 19.232], [10.142, 5.06, 14.596], [0.989, 9.348, 15.077], [5.174, 5.283, 14.466], [5.83, 8.374, 14.232], [8.089, 7.868, 13.795], [5.705, 8.814, 17.778], [1.986, 0.839, 14.336], [7.938, 3.138, 11.958], [5.718, 6.876, 19.594], [10.34, 3.741, 12.898], [7.09, 6.546, 11.968], [4.159, 1.719, 14.205], [6.074, 4.674, 12.571], [5.49, 9.395, 11.928], [7.794, 5.51, 14.417], [7.663, 1.34, 13.167], [5.529, 0.95, 12.72], [3.328, 5.444, 15.439], [9.304, 5.223, 10.975]]}, "notes_on_the_results": {"known_limit": "Where our DFT code holds a lanthanide's 4f shell in the core, it uses pslibrary's PAW files with an added f projector. That projector was set by agreement with VASP, so a repeat in VASP isn't wholly independent. "}, "run_times": ["melt and quench of 2 cells with the learned potential PET-MAD, 64 runs (164 atoms): 2,799 to 5,466 s each on 4 vCPUs (AMD EPYC, Intel Xeon).", "r²SCAN relaxation in our DFT code, 128 runs (164 atoms): 192 to 1,588 s each on 16 vCPUs (AMD EPYC, Intel Xeon).", "HSE06 single point in our DFT code, 4 runs (164 atoms): 889 to 1,066 s each on 16 vCPUs (Intel Xeon)."]}